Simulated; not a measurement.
{"formula": "PbS", "space_group": "Fm-3m", "property": "a dopant's or impurity's charge states, levels and formation energy", "of": {"defect": "interstitial Pd"}, "series": ["Guests between the atoms in PbS (Fm-3m)", "Pd between the atoms in different crystals"], "results": {"r²SCAN+rVV10": {"method": {"name": "r²SCAN+rVV10 supercell at one k-point, searched from several starting structures in PBEsol, corrected for its size, and set against HSE06's band edges, with the energies of the states that are stable or nearly so from a larger supercell of 128 atoms at four k-points", "program": "VASP 6.6.1 for the supercells and the alignment of the band edges, and our DFT code for the host's permittivities, gap in HSE06 and competing phases, with our own scripts for the search, the relaxations and the size correction", "known_error": "As it's run here, against 10 measured levels of interstitials (all in Si or Ge), this method was 0.08 eV off on average, or 7% of the gap (18% at worst), where guessing mid-gap is 27% off. Any that it didn't find in the gap (2) count as at its edge. That passed our mark. As it's run here, against 33 measured levels of 4d and 5d metals on a site (21 in Si or Ge), this method was 0.18 eV off on average, or 14% of the gap (35% at worst), and mostly too high, where guessing mid-gap is 26% off. Any that it didn't find in the gap (5) count as at its edge. That passed our mark. For impurities of all sorts it missed our pass mark in Ge, since it lacked over a fifth of the levels and it often mistook the change from one guest to another: 29 levels were 24% of the gap off on average, and mostly too high. The tests of the method as it's run here weren't blind: the calculation, and our rules for which values count, were refined after results on those cases had been seen, though nothing was fitted to them. Formation energies were checked only for 8 interstitial 3d metals in Si, and were 0.43 eV (16%) from measured ones on average, and mostly too low.", "formation_energies": "They are VASP's, all lowered by 0.04 eV, which is our DFT code's difference from it on single points at a charge of 0, each with its own elements. That is because VASP's PAW files here are lighter."}, "values": {"host_band_gap_in_HSE06_eV": 0.8, "stable_charges": [0], "further_charges_may_be_stable": true, "transition_levels": [], "formation_energy_with_fermi_level_at_valence_band_top_eV": {"+2": 1.48, "+1": 1.29, "0": 1.25}, "formation_energy_with_fermi_level_in_mid_gap_eV": 1.25, "growth_for_these_energies": {"favours_the_defect": "most", "chemical_potentials_from_elements_at_0_K_eV": {"Pd": -0.25}, "in_equilibrium_with": ["solid Pd₃Pb₂S₂ (structure by analogy)"]}}, "bader_charges": {"method": "Bader's partition of r²SCAN+rVV10's density in our DFT code, on VASP's structures and spins, in units of e. They are usually much smaller than formal charges.", "by_the_cell's_charge": {"0": {"guest": -0.12, "nearest_neighbours": [{"element": "Pb", "count": 2, "mean_charge": 0.94, "in_the_perfect_crystal": 1.06}, {"element": "S", "count": 2, "mean_charge": -0.95, "in_the_perfect_crystal": -1.06}]}}}, "second_code": {"method": "Our DFT code repeated the stable states in r²SCAN+rVV10 as single points on VASP's structures and spins, with its own PAW files and its own energies of the elements. It then searched each for a lower electronic state, with the spin free and the atoms held. The structures, the band edges, any change in a larger supercell and any hydrogen-like estimate are taken from the first calculation, so those aren't checked.", "formation_energy_from_the_elements_in_mid_gap": {"VASP_eV": 1.04, "dft_eV": 1.0, "difference_as_percent": -3.7}, "search_by_charge": {"0": "It found no state more than 0.05 eV lower."}}}, "HSE06": {"method": {"name": "HSE06 supercell at one k-point, with the atoms relaxed from where r²SCAN+rVV10 left them after a search in PBEsol, and corrected for its size, with r²SCAN+rVV10's changes of energy in a larger supercell of 128 atoms at four k-points", "program": "Our DFT code, after the semilocal runs in VASP 6.6.1, with our own scripts for the search, the relaxations and the size correction", "known_error": "As it's run here, against 9 measured levels of interstitials (all in Si or Ge), this method was 0.13 eV off on average, or 12% of the gap (28% at worst), where guessing mid-gap is 26% off. Any that it didn't find in the gap (2) count as at its edge. That missed our pass mark, since it lacked over a fifth of the levels. It gave no value for 1 more. As it's run here, against 33 measured levels of 4d and 5d metals on a site (21 in Si or Ge), this method was 0.12 eV off on average, or 10% of the gap (32% at worst), and mostly too high, where guessing mid-gap is 26% off. Any that it didn't find in the gap (6) count as at its edge. That passed our mark. For impurities of all sorts it missed our pass mark in Ge, since it lacked over a fifth of the levels and it often mistook the change from one guest to another: 30 levels were 24% of the gap off on average, and mostly too high. The tests of the method as it's run here weren't blind: the calculation, and our rules for which values count, were refined after results on those cases had been seen, though nothing was fitted to them."}, "values": {"host_band_gap_eV": 0.8, "stable_charges": [0], "further_charges_may_be_stable": true, "transition_levels": []}}, "DD-RSH-CAM": {"method": {"name": "DD-RSH-CAM supercell at one k-point, with the atoms relaxed from where r²SCAN+rVV10 left them after a search in PBEsol, and corrected for its size, with r²SCAN+rVV10's changes of energy in a larger supercell of 128 atoms at four k-points", "program": "Our DFT code, after the semilocal runs in VASP 6.6.1, with our own scripts for the search, the relaxations and the size correction", "known_error": "As it's run here, against 9 measured levels of interstitials (all in Si or Ge), this method was 0.23 eV off on average, or 20% of the gap (54% at worst), and mostly too high, where guessing mid-gap is 26% off. Any that it didn't find in the gap (2) count as at its edge. That missed our pass mark, since it lacked over a fifth of the levels. It gave no value for 1 more. As it's run here, against 31 measured levels of 4d and 5d metals on a site (21 in Si or Ge), this method was 0.17 eV off on average, or 13% of the gap (32% at worst), and mostly too high, where guessing mid-gap is 25% off. Any that it didn't find in the gap (6) count as at its edge. That passed our mark. It gave no value for 2 more. For impurities of all sorts it missed our pass mark in Ge, since it lacked over a fifth of the levels and it often mistook the change from one guest to another: 30 levels were 23% of the gap off on average, and mostly too high. The tests of the method as it's run here weren't blind: the calculation, and our rules for which values count, were refined after results on those cases had been seen, though nothing was fitted to them."}, "values": {"host_band_gap_eV": 0.59, "stable_charges": [0], "further_charges_may_be_stable": true, "transition_levels": []}}}, "agreement": "The functionals r²SCAN+rVV10, HSE06 and DD-RSH-CAM agree that this defect stays neutral, with no donor or acceptor level. Further charges may be stable in each. These results aren't independent: the hybrids start from r²SCAN+rVV10's structures and spins, or from each other's, and try no other charge, and r²SCAN+rVV10 takes HSE06's band edges.", "formation_energy_from_the_elements_in_mid_gap": {"about": "The guest comes from its element at 0 K, and any atom that it replaces returns to its own, so no compound limits their chemical potentials. The Fermi level is in the middle of HSE06's gap, and each method has its own lowest charge there. The elements have r²SCAN's structures and magnetic orders in each method, but for weak moments and moves worth under 0.05 eV, and any change that r²SCAN found in a larger supercell is added in each. Unless it's noted otherwise, the r²SCAN and rev-vdW-DF2 values are VASP's, shifted by our DFT code's difference from it on single points in r²SCAN. The HSE06 value comes from the same code and supercells as its levels, with no dispersion forces. The rev-vdW-DF2 value comes from single points in VASP on r²SCAN's structures and spins, at each charge within 0.5 eV of the lowest in r²SCAN. HSE06's and rev-vdW-DF2's formation energies haven't been checked against measurements. HSE06's value rests on elemental Pd, and a hybrid is poorly suited to a metal with partly filled d bands.", "r²SCAN+rVV10": {"program": "VASP, shifted towards our DFT code", "charge": 0, "energy_eV": 1.0}, "HSE06": {"program": "our DFT code", "charge": 0, "energy_eV": 0.69, "by_charge_with_fermi_level_at_valence_band_top_eV": {"0": 0.69}}, "rev-vdW-DF2": {"program": "VASP, shifted towards our DFT code", "charge": 0, "energy_eV": 1.08}, "agreement": {"on_the_sign": "they agree", "spread_eV": 0.39, "spread_as_percent_of_the_mean_size": 42}}, "explaining_quantities": {"about": "These are for the first supercell, and the charges that came out stable, except those whose energy is only an estimate. Each functional relaxes from the last one's structure, and stops once it's predicted to gain under 8 meV more (16 in r²SCAN, after its first step), so distances may be a few hundredths of an Å off its own minimum, or still the last one's. One k-point can split bonds that should be equal, by as much as 6% for a soft centre in a narrow gap, and so a splitting of that size doesn't show a real distortion. A guest's move off its site may be false too. Orbitals are Kohn–Sham ones at the supercell's one k-point, which misses the band edges, and count from that functional's own valence-band top with no correction for the cell's charge, so they aren't transition levels. The nearest atoms needn't all be bonded.", "host_band_edges_on_r²SCAN+rVV10's_structure_with_the_mean_potentials_aligned": {"r²SCAN+rVV10": {"valence_band_top_eV": 0.0, "conduction_band_bottom_eV": 0.6}, "HSE06": {"valence_band_top_eV": -0.15, "conduction_band_bottom_eV": 0.66}}, "host_static_permittivity_in_r²SCAN_principal_values": [217.1, 217.1, 217.1], "r²SCAN+rVV10": {"moments_and_shares": "within VASP's atomic spheres", "by_charge": {"0": {"nearest_atoms_Å": {"S": [2.32, 2.32], "Pb": [2.64, 2.64]}, "largest_move_of_a_host_atom_Å": 0.54, "the_cell's_moment_μB": 0, "highest_filled_orbital": {"eV": -0.38, "percent_on_the_guest": 2}, "lowest_empty_orbital": {"eV": 0.91, "percent_on_the_guest": 8}}}}, "HSE06": {"moments_and_shares": "Hirshfeld's and Voronoi's, in our DFT code", "by_charge": {"0": {"nearest_atoms_Å": {"S": [2.31, 2.31], "Pb": [2.63, 2.63]}, "largest_move_of_a_host_atom_Å": 0.53, "the_cell's_moment_μB": 0, "highest_filled_orbital": {"eV": -0.43, "percent_on_the_guest": 2}, "lowest_empty_orbital": {"eV": 1.15, "percent_on_the_guest": 2}}}}, "DD-RSH-CAM": {"moments_and_shares": "Hirshfeld's and Voronoi's, in our DFT code", "by_charge": {"0": {"nearest_atoms_Å": {"S": [2.31, 2.31], "Pb": [2.63, 2.63]}, "largest_move_of_a_host_atom_Å": 0.53, "the_cell's_moment_μB": 0, "highest_filled_orbital": {"eV": -0.46, "percent_on_the_guest": 1}, "lowest_empty_orbital": {"eV": 0.95, "percent_on_the_guest": 2}}}}}, "structure": {"host": {"relaxed_in": "r²SCAN+rVV10", "relaxed_by": "our DFT code", "cell": {"a": 5.942}, "sites": [["Pb", "4a", 0, 0, 0], ["S", "4b", 0.5, 0.5, 0.5]], "starting_structure": "a measured one from the Crystallography Open Database"}, "defect_in_r²SCAN+rVV10": {"supercell_vectors_Å": [[8.913, 0.0, -8.913], [0.0, 8.913, -8.913], [8.913, 8.913, 0.0]], "the_16_nearest_atoms_from_the_guest_by_charge_Å": {"0": [["S", -1.64, 0.05, 1.64], ["S", 1.64, 0.04, -1.64], ["Pb", 1.87, 0.09, 1.86], ["Pb", -1.86, 0.06, -1.87], ["Pb", -1.43, -2.84, 1.43], ["Pb", 1.44, -2.84, -1.45], ["Pb", -1.43, 2.94, 1.44], ["Pb", 1.44, 2.94, -1.44], ["S", -1.53, -2.95, -1.54], ["S", 1.54, -2.96, 1.54], ["S", -1.53, 3.03, -1.54], ["S", 1.55, 3.03, 1.54], ["Pb", -4.5, 0.05, 1.49], ["Pb", 4.51, 0.05, -1.5], ["Pb", 1.5, 0.05, -4.51], ["Pb", -1.49, 0.05, 4.51]]}}}, "notes": {"on all the methods": ["Charges from +4 to 0 were calculated, in a supercell of 54 atoms whose images lie 12.6 Å apart. There, at one mean-value k-point, away from Γ, VASP relaxed 90 defect structures with PBEsol, and then, with r²SCAN+rVV10, the best at each charge that the defect held. A relaxation stops, often at its first step in the second functional, once it is predicted to gain under 4 meV more in the first or 8 meV in the second (16 after its first step), and that gain is counted. One that runs out of steps may have up to 50 meV left. The size correction (after Kumagai and Oba) uses a static permittivity of over 200. Of the structures in PBEsol, 72 began from random places, at charges of +2, +1 and 0, and four of these came to no usable end. An earlier best structure at each such charge was also relaxed further in PBEsol, towards a tolerance of 0.2 meV. Where PBEsol left other forms near the best there, the lowest few were relaxed in r²SCAN+rVV10 too. Last, two in PBEsol began from the best structure of a nearby charge. That stage, with its finds carried to nearby charges, lowered the first supercell's own state by 0.20 eV at 0. Since the first supercell's size can decide between close structures, five more of them, at charges of +2, +1 and 0, were relaxed in r²SCAN+rVV10 in a larger one too. No clearly lower state came of that.", "Only its likeliest places and some random ones were calculated, so a lower one may have been missed.", "A guest that takes a host atom's site, and leaves that atom between the others, can count as this defect too, but the search often misses such forms. The values aren't compared with those of the two as separate defects, which may cost less.", "Only the nearest neighbours are listed, so longer bonds may be left out.", "Every value leaves out spin–orbit coupling, which in r²SCAN+rVV10 narrows the host's gap by 0.48 eV (82%).", "The host was relaxed with its symmetry kept. On a coarser k-mesh that both codes took, VASP's gap with the supercell's PAW files differs from our DFT code's in HSE06 by +0.011 eV (+1.4%), and in DD-RSH-CAM by +0.051 eV (+8.7%). The conduction-band bottom is set by our DFT code's gap, so depths below it from VASP's cells would change by as much against VASP's own.", "DD-RSH-CAM's share of exact exchange comes from the electronic permittivity in r²SCAN, and wasn't made self-consistent. Fitted to the screening in the random-phase approximation on r²SCAN's bands, its inverse range is 1.22 Å⁻¹.", "Spin–orbit coupling closes the host's gap in r²SCAN, or nearly does, and may invert its bands, so that gap's change may understate how far the edges move.", "The search can still miss a lower structure. In 91 settled defects of a random sample, twelve further random starting structures at each charge that they held lowered the least energy at some Fermi level by over 0.1 eV in 11, in r²SCAN's first supercell. The median of those falls was 0.4 eV (17% of the gap), and the largest 1.9 eV. Counting unstable charges too, 27 of 424 states fell by over 0.1 eV. This record's search had one more round than was tested there, and how often that still misses a structure wasn't measured.", "At a charge of 0, the search's last stage replaced its earlier state, for a gain of under 0.5 eV. That earlier state could still be the lower in a larger supercell or a hybrid.", "To scale any error here, 0.1 eV is 12% of this crystal's gap in HSE06. The tests and other runs of ours that the methods' notes cite mostly used earlier builds of the programs."], "on r²SCAN+rVV10": ["Aligned by the mean electrostatic potential, HSE06's valence-band top lies 0.15 eV below r²SCAN+rVV10's, and its conduction-band bottom 0.06 eV above r²SCAN+rVV10's, whose gap is 0.60 eV with the supercell's settings. Unless it is said below, a deep level stays put while those edges move, so its depth changes by that edge's shift.", "With r²SCAN+rVV10, VASP also relaxed the states that are stable or nearly so in a larger supercell, of 128 atoms whose images lie 16.8 Å apart, and corrected them likewise. That changed their energies by +0.38 eV at +2, +0.15 eV at +1 and +0.08 eV at 0. In that cell they and the perfect crystal were last relaxed with four k-points in place of one, which by itself changed their energies by up to 0.03 eV, except that a state with a trapped or a widely spread carrier kept one, and takes that change from a state without it. The results include those changes, while the structures are the first cell's. Any other charge takes the change of the nearest one that was repeated. Counting from the valence-band top, the first cell alone gave (+1/0) at 0.04 eV.", "Where one more hole or electron leaves the structure and the other spins much as they were, the number of such carriers that are taken to move with their band edge grows by at most one, and beyond the stable charges it doesn't fall. ", "The defect is neutral at every Fermi level, with no level in the gap. No positive state was found to be stable in the gap (though the crossing (+1/0) lies only 0.03 eV inside the valence band).", "At a charge of 0, it has 2 S at 2.32 Å and 2 Pb at 2.64 Å.", "From its element at 0 K, whatever else that would form, it costs 0.25 eV less.", "Where Pd has a partly filled d or f shell, its levels are less sure, since r²SCAN misplaces such a shell. No run was made at a negative charge, since the search stops where PBEsol shows no level of the defect's own for more electrons, so such a state isn't ruled out.", "At a charge of +2, where it isn't stable, the last carriers may be the band's own, which only so small a cell holds near the defect.", "The chemical potentials rest on energies at 0 K in r²SCAN+rVV10, by our DFT code, of the elements, the host and any competing phases, each relaxed within its symmetry and searched for lower magnetic states in small cells. Those phases were picked from lists of known and predicted crystals by earlier calculations and learned potentials' estimates, so one may have been missed. Unmeasured cells that seem to be only the host with a little of the guest weren't counted.", "The potentials depend on a compound of which our lists have no measured structure. If it isn't really so stable, the defect would usually cost less."], "on HSE06": ["Our DFT code then relaxed the perfect cell and three of the defect's structures in HSE06, on the same lattice but without dispersion forces. The perfect cell's atoms hardly moved. The valence-band top is the perfect cell's highest level, moved by HSE06's step from its k-point to the true top, and the gap of 0.8 eV is HSE06's by our DFT code.", "At each structure's end our DFT code searched for a lower electronic state, with the net spin free. The atoms were held in that search, so it can miss a state that is lower only once they have moved. For the states that count it found none more than 0.03 eV lower.", "With r²SCAN+rVV10, VASP also relaxed the states that are stable or nearly so in a larger supercell, of 128 atoms whose images lie 16.8 Å apart, and corrected them likewise. That changed their energies by +0.38 eV at +2, +0.15 eV at +1 and +0.08 eV at 0. In that cell they and the perfect crystal were last relaxed with four k-points in place of one, which by itself changed their energies by up to 0.03 eV, except that a state with a trapped or a widely spread carrier kept one, and takes that change from a state without it. HSE06 wasn't run in that cell, and its energies at those charges are given the same changes. Any other charge takes the change of the nearest one that was repeated.", "The defect is neutral at every Fermi level, with no level found in the gap. No positive state was found to be stable in the gap (though the crossing (+1/0) lies only 0.02 eV inside the valence band). No negative state was found to be stable in the gap.", "Counting from the valence-band top, the study from r²SCAN+rVV10's energies, in the same gap, has no level in the gap.", "At a charge of 0, it has 2 S at 2.31 Å and 2 Pb at 2.63 Å.", "The defect's own relaxation in HSE06 gained 0.03 eV at +2, 0.02 eV at +1 and 0.01 eV at 0.", "Where Pd has a partly filled d or f shell, its levels are less sure, since its starting structures and spins come from semilocal functionals, and a hybrid too can misplace such a shell. No run was made at a negative charge, since the search stops where PBEsol shows no level of the defect's own for more electrons, so such a state isn't ruled out."], "on DD-RSH-CAM": ["Our DFT code then relaxed the perfect cell and three of the defect's structures in DD-RSH-CAM, on the same lattice but without dispersion forces. The perfect cell's atoms hardly moved. The valence-band top is the perfect cell's highest level, moved by DD-RSH-CAM's step from its k-point to the true top, and the gap of 0.6 eV is DD-RSH-CAM's by our DFT code. DD-RSH-CAM's share of exact exchange falls from 100% at short range to 7% at long range, which is the inverse of the crystal's electronic permittivity, and is half way between at 0.4 Å.", "At each structure's end our DFT code searched for a lower electronic state, with the net spin free. The atoms were held in that search, so it can miss a state that is lower only once they have moved. For the states that count it found none more than 0.03 eV lower.", "With r²SCAN+rVV10, VASP also relaxed the states that are stable or nearly so in a larger supercell, of 128 atoms whose images lie 16.8 Å apart, and corrected them likewise. That changed their energies by +0.38 eV at +2, +0.15 eV at +1 and +0.08 eV at 0. In that cell they and the perfect crystal were last relaxed with four k-points in place of one, which by itself changed their energies by up to 0.03 eV, except that a state with a trapped or a widely spread carrier kept one, and takes that change from a state without it. DD-RSH-CAM wasn't run in that cell, and its energies at those charges are given the same changes. Any other charge takes the change of the nearest one that was repeated.", "The defect is neutral at every Fermi level, with no level found in the gap. No positive state was found to be stable in the gap (though the crossing (+1/0) lies only 0.08 eV inside the valence band). No negative state was found to be stable in the gap.", "Counting from the valence-band top, the study from r²SCAN+rVV10's energies, in HSE06's gap of 0.8 eV, has no level in the gap.", "At a charge of 0, it has 2 S at 2.31 Å and 2 Pb at 2.63 Å.", "The defect's own relaxation in DD-RSH-CAM gained 0.02 eV at +2, 0.02 eV at +1 and 0.01 eV at 0.", "Where Pd has a partly filled d or f shell, its levels are less sure, since its starting structures and spins come from semilocal functionals, and a hybrid too can misplace such a shell. No run was made at a negative charge, since the search stops where PBEsol shows no level of the defect's own for more electrons, so such a state isn't ruled out."]}, "run_times": ["HSE06 single point, with a search for lower states, in our DFT code (54 atoms): 403 s on 8 vCPUs (Intel Xeon).", "HSE06 relaxation, with a search for lower states, in our DFT code, 4 runs (54 to 55 atoms): 96 to 837 s each on 8 vCPUs (AMD EPYC, Intel Xeon).", "HSE06 band edges of the host in our DFT code (2 atoms): 17 s on 16 vCPUs (AMD EPYC).", "DD-RSH-CAM single point, with a search for lower states, in our DFT code (54 atoms): 337 s on 8 vCPUs (Intel Xeon).", "DD-RSH-CAM relaxation, with a search for lower states, in our DFT code, 4 runs (54 to 55 atoms): 187 to 1,851 s each on 8 vCPUs (AMD EPYC, Intel Xeon).", "DD-RSH-CAM band edges of the host in our DFT code (2 atoms): 12 s on 16 vCPUs (Intel Xeon).", "HSE06 single point of a reference in our DFT code (1 atoms): 12 s on 8 vCPUs (AMD EPYC).", "r²SCAN+rVV10 single point, with a search for lower states, in our DFT code, 2 runs (54 to 55 atoms): 38 to 178 s each on 8 vCPUs (AMD EPYC, Intel Xeon).", "r²SCAN+rVV10 single point of a reference in our DFT code (1 atoms): 4 s on 8 vCPUs (Intel Xeon)."]}